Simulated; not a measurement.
{"formula": "Y3IrAl3Ge2", "space_group": "P-62m", "property": "Bader charges", "method": {"name": "r²SCAN, with Bader's analysis of the density", "program": "our DFT code", "known_error": "In our tests on over 100 crystals, our DFT code's and VASP's mean charges of an element differed by 0.01 e in the median, and by about 0.3 e at most, in perchlorates, where our DFT code's match a calculation with all the electrons."}, "notes": ["A Bader charge is not an oxidation state: in a salt it's usually smaller, and in an alloy it also counts how the atoms share the space.", "Our own script averages the atoms' charges, and gives any maximum of the density on a bond between two like atoms of a non-metal or metalloid to those atoms.", "Electrons between the atoms, as in an electride, count as an atom's unless the density has a maximum there.", "The values leave out spin–orbit coupling."], "structure": {"cell": {"a": 6.956, "c": 4.227}, "sites": [["Y", "3f", 0.4145, 0, 0], ["Ir", "1a", 0, 0, 0], ["Al", "3g", 0.7729, 0, 0.5], ["Ge", "2d", "1/3", "2/3", 0.5]], "relaxed_in": "r²SCAN", "starting_structure": "a calculated one from the Open Quantum Materials Database"}, "values": {"mean_charges_e": {"Y": 1.61, "Ir": -4.34, "Al": 1.36, "Ge": -2.28}, "mean_basin_volumes_Å3": {"Y": 15.6, "Ir": 38.0, "Al": 10.5, "Ge": 30.5}}, "ground_state": {"method": "r²SCAN", "program": "our DFT code", "energy_above_hull_meV_per_atom": 0, "magnetic_order": "none"}, "run_times": {"this_property": ["Our DFT code, r²SCAN single point with Bader charges (9 atoms, 588 k-points): 31 s on 4 vCPUs (AMD EPYC)."]}}